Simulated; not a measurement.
{"formula": "C9H5N", "space_group": "P-1", "property": "orbital make-up of the electronic states", "method": {"name": "r²SCAN+rVV10, with Löwdin's projections of the states", "program": "our DFT code", "known_error": "In our tests on 61 crystals, our DFT code and VASP agreed within 0.05 eV on a centre and 1 point on a share nine times in ten, but another choice of orbitals often changes a share by 10 to 60% of itself, and typically moves a centre by 0.1 eV, or by 0.3 for an early metal's d and 0.7 for a metal's p."}, "notes": ["Our DFT code projects the states on free atoms' orbitals, made orthogonal by Löwdin's method, and our own script averages over energy, so counts and shares are approximate.", "A shell's centre is the mean energy of the middle 80% of its filled states, over all its element's atoms, and its marks are the means around their 10% and 90% points. Its count includes its share of the bonds, so a formally empty shell has one too.", "What a shell has below the lowest energy that is counted, as in the 2s bands of N, O and F, is left out, so its count can be short.", "Energies are from the valence-band top, and states are counted down to −12 eV. A shell may have gaps between its marks, so its centre is a mean and needn't be a level. Weight in a distant band can pull a mark far out, and the centre too.", "The shares of the highest filled and the lowest empty state are means over any states that are degenerate with them. Those within 0.3 eV can differ, since a flatter band nearby can outweigh that state.", "The rest of the states lies in shells that aren't named, such as most elements' outer s, or in no orbital, as between the atoms.", "The remaining notes are on the crystal's structure and ground state.", "In a crystal of molecules, the gap in r²SCAN+rVV10 was typically 35 to 45% narrower than by G₀W₀ in our tests."], "structure": {"cell": {"a": 3.731, "b": 8.783, "c": 10.18, "alpha": 104.53, "beta": 93.53, "gamma": 92.66}, "sites": [["C", "2i", 0.0221, 0.3953, 0.193], ["C", "2i", 0.058, 0.1409, 0.2995], ["C", "2i", 0.0778, 0.6029, 0.6779], ["C", "2i", 0.1492, 0.2568, 0.1136], ["C", "2i", 0.1661, 0.1264, 0.1694], ["C", "2i", 0.2596, 0.2495, 0.9823], ["C", "2i", 0.3575, 0.2424, 0.8691], ["C", "2i", 0.4263, 0.7665, 0.3668], ["C", "2i", 0.4683, 0.2361, 0.7442], ["H", "2i", -0.004, 0.501, 0.8456], ["H", "2i", 0.0688, 0.0415, 0.3448], ["H", "2i", 0.1751, 0.4965, 0.6144], ["H", "2i", 0.2645, 0.017, 0.1127], ["H", "2i", 0.3165, 0.7598, 0.4615], ["N", "2i", 0.0619, 0.727, 0.6244]], "relaxed_in": "r²SCAN+rVV10", "starting_structure": "a measured one from the Crystallography Open Database"}, "values": {"filled_shells": {"C 2p": {"electrons_per_atom": 2.8, "centre_eV": -4.29, "lower_mark_eV": -9.7, "upper_mark_eV": -0.4}, "H 1s": {"electrons_per_atom": 0.7, "centre_eV": -5.98, "lower_mark_eV": -9.7, "upper_mark_eV": -3.0}, "N 2p": {"electrons_per_atom": 3.6, "centre_eV": -3.25, "lower_mark_eV": -9.1, "upper_mark_eV": -0.5}}, "shares_within_0.3_eV_of_the_valence_band_top_percent": {"C 2p": 91, "N 2p": 9, "the rest": 1}, "shares_within_0.3_eV_of_the_conduction_band_bottom_percent": {"C 2p": 81, "N 2p": 16, "the rest": 3}, "shares_of_the_highest_filled_state_percent": {"C 2p": 92, "N 2p": 7, "the rest": 1}, "shares_of_the_lowest_empty_state_percent": {"C 2p": 80, "N 2p": 16, "the rest": 3}}, "ground_state": {"method": "r²SCAN+rVV10", "program": "our DFT code", "energy_above_hull_meV_per_atom": 469, "magnetic_order": "none"}, "run_times": {"this_property": ["Our DFT code, r²SCAN+rVV10 single point with density of states (30 atoms, 63 k-points, 630-point k-mesh for the density of states): 91 s on 16 vCPUs (Intel Xeon)."]}}